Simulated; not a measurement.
{"formula": "TlHgO", "space_group": "C2/m", "property": "Bader charges", "method": {"name": "r²SCAN+rVV10, with Bader's analysis of the density", "program": "our DFT code", "known_error": "In our tests on over 100 crystals, our DFT code's and VASP's mean charges of an element differed by 0.01 e in the median, and by about 0.3 e at most, in perchlorates, where our DFT code's match a calculation with all the electrons."}, "notes": ["A Bader charge is not an oxidation state: in a salt it's usually smaller, and in an alloy it also counts how the atoms share the space.", "Our own script averages the atoms' charges, and gives any maximum of the density on a bond between two like atoms of a non-metal or metalloid to those atoms.", "The values leave out spin–orbit coupling."], "caution": "The crystal's structure or ground state is in some doubt; see the notes after the results.", "values": {"mean_charges_e": {"Tl": 0.68, "Hg": 0.4, "O": -1.08}, "mean_basin_volumes_Å3": {"Tl": 26.7, "Hg": 28.1, "O": 14.3}}, "structure": {"cell": {"a": 14.622, "b": 3.594, "c": 5.257, "beta": 91.54}, "sites": [["Tl", "4i", 0.1858, 0, 0.2461], ["Hg", "4i", 0.4355, 0, 0.3304], ["O", "4i", 0.3348, 0, 0.0532]], "relaxed_in": "r²SCAN+rVV10", "starting_structure": "a calculated one from the Open Quantum Materials Database"}, "ground_state": {"method": "r²SCAN+rVV10", "program": "our DFT code", "energy_above_hull_meV_per_atom": 33, "magnetic_order": "none"}, "notes_on_the_results": {"notes": ["The remaining notes are on the crystal's structure and ground state.", "At its size, the gap in r²SCAN+rVV10 is typically 20 to 40% too narrow, by our tests, and can be under half the real one."]}, "run_times": {"this_property": ["Our DFT code, r²SCAN+rVV10 single point with Bader charges (6 atoms, 288 k-points): 27 s on 4 vCPUs (Intel Xeon)."]}}